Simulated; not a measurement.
{"formula": "NaCl", "space_group": "Fm-3m", "property": "sound speeds, the Debye temperature, and rough estimates of the thermal conductivity", "method": {"name": "Christoffel's equation for sound, starting from the crystal as relaxed in PBE", "program": "dft", "run_in": "PBE", "by_quantity": ["Debye temperature, longitudinal speed of sound, transverse speed of sound: PBE, from the elastic constants"], "in_general": "The elastic constants, from strained cells in the ground state's own method, give the speeds and the Debye temperature. Cahill's model gives the conductivity of a glass, and Slack's formula a rough one for the crystal, with no scattering calculated and the anharmonicity guessed from Poisson's ratio. In our test on 51 measured crystals, with r²SCAN's elastic constants, Slack's was typically off by a factor of 2.6, either way. The ground state's own program gives the stresses. Our own scripts fit the elastic constants to them, and apply the published formulas."}, "values": {"longitudinal_sound_speed_of_a_polycrystal_in_km/s": 4.51, "shear_sound_speed_of_a_polycrystal_in_km/s": 2.61, "Debye_mean_of_the_sound_speeds_in_km/s": 2.89, "highest_sound_speed_in_any_direction_in_km/s": 4.75, "lowest_sound_speed_in_any_direction_in_km/s": 2.43, "acoustic_impedance_of_a_polycrystal_in_MRayl": 9.5, "Debye_temperature_from_the_elastic_constants_in_K": 302, "least_lattice_thermal_conductivity_at_300_K_by_Cahill's_model_in_W/(m_K)": 0.63, "lattice_thermal_conductivity_at_300_K_by_Slack's_formula_in_W/(m_K)": 6.9}, "structure": {"cell": {"a": 5.696}, "sites": [["Na", "4a", 0, 0, 0], ["Cl", "4b", 0.5, 0.5, 0.5]], "relaxed_in": "PBE", "starting_structure": "a measured one from the Crystallography Open Database"}, "notes_on_the_results": {"notes": ["Sound, from the elastic constants by the DFT code's PBE: in a polycrystal 4.51 km/s lengthwise and 2.61 in shear, from a bulk modulus of 23.7 GPa, a shear modulus of 14.3 GPa and a density of 2.10 g/cm³. Its acoustic impedance is 9.5 MRayl.", "The three waves' speeds in km/s are 4.75, 2.43 and 2.43 along a. Over all directions they range from 2.43 to 4.75.", "Debye temperature: 302 K, from a mean speed of 2.89 km/s, which is over the single crystal's directions and weights the slowest waves most.", "Cahill's model gives 0.63 W/(m K) at 300 K for the conductivity that its lattice would have as a glass, which is roughly the least that it could have.", "Slack's formula gives 6.9 W/(m K) at 300 K, for 2 atoms in the primitive cell and a Grüneisen parameter of 1.50, which is only guessed from Poisson's ratio, 0.25. No scattering of phonons was calculated."]}, "run_times": {"this_calculation": ["PBE relaxation in a fixed cell for the elastic constants, 2 runs (2 atoms, 7×7×7 k-mesh, 1 step): 1 s each on 4 vCPUs (Intel Xeon)."]}}